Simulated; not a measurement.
{"formula": "Na2PbO3", "space_group": "C2/m", "property": "relaxed structure and formation energy", "method": {"name": "r²SCAN", "program": "dft", "known_error": "On oxides and halides in our tests, it missed measured formation enthalpies by 0.07 eV per atom and volumes by 1% on average. Its competing phases and elements may have used any of our builds. Put on one zero, their energies agreed within 0.13 meV per atom in nine of ten, but about one magnetic run in fifty ended in another state."}, "notes": ["A learned potential took the relaxation's first steps, and DFT finished it. No distortion of lower symmetry was looked for, except any that an order of spins or orbitals brings, so the crystal may be unstable against one.", "The values with spin–orbit coupling rest on a further run, with no atom moved. All the others leave it out. In our tests on four compounds of Pb, formation energies lay 0.12 eV per atom below measured enthalpies on average without the coupling, and 0.03 below with it.", "The hull is built from a list of measured and predicted phases of these elements, in the same method. Most of those were relaxed by a learned potential and then loosely by DFT, which in a few left the potential's cell as it was.", "Without spin–orbit coupling, which lowers free atoms of Tl, Pb, Bi and Po, the cohesive energy is too high.", "A label such as Na1 counts that element's sites, in the structure's order.", "The formation energy is relative to bcc Na, fcc Pb and O₂ molecules.", "The gap in r²SCAN is typically 20 to 30% too narrow, by our tests."], "values": {"formation_energy_eV_per_atom": -1.494, "energy_above_hull_meV_per_atom": 0, "cohesive_energy_eV_per_atom": 3.74, "band_gap_eV": 1.79, "gap_is_direct": false, "least_direct_gap_eV": 1.87, "density_g_per_cm3": 6.41, "volume_Å3_per_atom": 13.0, "magnetic_order": "none", "formation_energy_with_spin_orbit_eV_per_atom": -1.454, "band_gap_with_spin_orbit_eV": 1.78, "least_direct_gap_with_spin_orbit_eV": 1.86, "dimensions_of_bonding": 3, "is_polar": false, "nearest_neighbours_Å": {"Pb–O": 2.2, "Na–O": 2.33}, "neighbours": {"Na1": "6 O (2 at 2.33 and 4 at 2.50 Å) [NaO₆ octahedron, angles 82 to 98°]", "Na2": "6 O at 2.40 Å [NaO₆ octahedron, angles 84 to 96°]", "Na3": "6 O (2 at 2.37, 2 at 2.45 and 2 at 2.52 Å) [NaO₆ octahedron, angles 81 to 100°]", "Pb": "6 O (2 at 2.20 and 4 at 2.21 Å) [PbO₆ octahedron, angles 83 to 93°]", "O1": "2 Pb at 2.21 Å and 4 Na (1 at 2.33, 1 at 2.40 and 2 at 2.45 Å)", "O2": "2 Pb at 2.20 and 2.21 Å and 4 Na at 2.37 to 2.52 Å"}, "shortest_distances_of_other_pairs_Å": {"Na–Na": 3.16, "Na–Pb": 3.3, "Pb–Pb": 3.3}, "lowest_mixture_of_other_formulas": [{"formula": "Na5Pb3O8", "space_group": "R-3m", "share_of_atoms": 0.889, "formation_energy_eV_per_atom": -1.408, "structure_is_from": "Alexandria"}, {"formula": "Na2O2", "space_group": "P-62m", "share_of_atoms": 0.111, "formation_energy_eV_per_atom": -1.196, "structure_is_from": "the Materials Project"}], "energy_above_that_mixture_meV_per_atom": -109}, "measured": ["Measured on Na2PbO3 (phase not stated): formation enthalpy -1.48 eV/atom (298 K).", "Measured on Na2PbO3 (phase not stated): formation enthalpy -205 kcal/mol (298 K)."], "structure": {"cell": {"a": 5.734, "b": 9.918, "c": 5.816, "beta": 109.4}, "sites": [["Na", "2a", 0, 0, 0], ["Na", "2d", 0, 0.5, 0.5], ["Na", "4g", 0, 0.3409, 0], ["Pb", "4h", 0, 0.1672, 0.5], ["O", "4i", 0.2155, 0, 0.7239], ["O", "8j", 0.2441, 0.18, 0.2772]], "relaxed_in": "r²SCAN", "before_relaxation": {"source": "a calculated one from the Open Quantum Materials Database", "space_group": "C2/m", "cell": {"a": 5.756, "b": 9.962, "c": 5.833, "beta": 109.45}, "sites": [["Na", "2a", 0, 0, 0], ["Na", "2d", 0, 0.5, 0.5], ["Na", "4g", 0, 0.3406, 0], ["Pb", "4h", 0, 0.1673, 0.5], ["O", "4i", 0.2181, 0, 0.7273], ["O", "8j", 0.2437, 0.1792, 0.2742]]}}, "notes_on_the_results": {"notes": ["Through their 6 O, Na1 and Na3 each share edges with 8 Na and 4 Pb, and corners with 2 Na (Na–O–Na 170 to 171°) and 4 Pb. Through its 6 O, Na2 shares edges with 6 Na and 6 Pb, and corners with 6 Na (Na–O–Na 170 to 171°). Through its 6 O, Pb shares edges with 9 Na and 3 Pb, and corners with 6 Na.", "Another structure of this formula, one from the Materials Project in space group C2/c, is level with the crystal, and has nearly the same volume.", "No moments survive from a start with parallel spins.", "The band gap is indirect, from the zone-boundary point k = (0, 0, 0.5) to Γ. The least direct gap lies at Γ. Here k is in the reciprocal axes of the conventional cell."]}, "run_times": {"relaxation_and_ground_state": ["The learned potential PET-MAD, first guess at the structure, which DFT may not use (12 atoms): 14 s on 4 vCPUs (AMD EPYC).", "r²SCAN single point, 3 runs (12 atoms): from 17 s (63 k-points, spin-polarised) to 38 s (256 k-points) on 4 vCPUs (Intel Xeon), summing to 72 s.", "r²SCAN relaxation (12 atoms, 63 k-points, 4 steps): 18 s on 4 vCPUs (Intel Xeon).", "r²SCAN single point with band energies (12 atoms, 63 k-points, bands at 136 k-points): 10 s on 16 vCPUs (Intel Xeon).", "r²SCAN single point with band energies (12 atoms, 63 k-points, bands at 47 k-points): 17 s on 4 vCPUs (Intel Xeon).", "r²SCAN+SOC single point with band energies (12 atoms, 36 k-points, bands at 11 k-points): 11 s on 16 vCPUs (Intel Xeon).", "Together these used 14 vCPU-minutes."]}}